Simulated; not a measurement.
{"film": "amorphous In–Ga–Zn oxide (In:Ga:Zn = 1:2:1)", "defect": "an added H₂ molecule", "method": "Plane-wave PAW DFT in our DFT code, at the one k-point (¼, ¼, ¼) and at the film's own fixed lattice. r²SCAN found the structures, with the middle of a smooth cutoff at 330 eV in the searches and then at 540 eV. HSE06, DD-PBE0 and HISS are single points at those structures, at 510 eV. DD-PBE0 has 1/ε∞ = 0.287 of exact exchange, by the film's calculated ε∞, and HISS is a double range-separated hybrid. An even number of electrons was relaxed without spin, and then tested for a lower magnetic state in r²SCAN, but in the hybrids only at saddles with a narrow gap. \"HSE06, relaxed\" is no single point, but has each structure converged again in HSE06. At each charge DFT relaxed starting structures about the site, and for a full shell that stayed there a learned potential proposed more. The lowest form at the site was taken, which needn't be the lowest in the cell. Where hops were searched, it then settled, step by step, into any lower minimum that it reaches with its electrons kept, either over less than 0.2 eV or, if that minimum is no hop away, by a way no higher than its lowest hop. Values are for the settled form unless they say otherwise. Only intact H₂ was searched, and a split pair may lie lower. Its turning is treated as a harmonic vibration, which is crude in a wide void. A formation energy has the Fermi level at the conduction edge, counts O from ½O₂ and H from ½H₂ at rest, and has Kumagai and Oba's correction for a charge's images. A level (q/q′) is the Fermi level at which those charges tie. Levels are counted from the same method's conduction edge in the perfect cell, with its atoms at rest, so a negative one is in the gap and a positive one in the band. A hop moves an O or H by over 1.5 Å to another site, or changes what an H is bonded to. It keeps any trapped electrons at every minimum and saddle on its way, and in r²SCAN has a barrier back of at least 0.15 eV. Its barrier is r²SCAN's highest saddle over the start, with no zero-point energy or correction for images. Where it has several, those within 0.1 eV of that one were tested too, and some lower ones, as where its prefactor is large. Its rate adds the waiting time over any of them that lengthens the wait by a quarter or more in some method. An untested one may still be the slowest. A rate is along that one way, and counts no time in any minimum but the start. A hop's end may fall further. A single hop may be undone, so these aren't the activation energies of diffusion. Rates are from harmonic transition-state theory with quantum modes and no thermal expansion, times Skodje and Truhlar's tunnelling factor for a parabolic barrier. A prefactor is one saddle's rate divided by exp(−barrier/kT), so it includes the zero-point energy, which the barrier leaves out. Every method's rate has r²SCAN's prefactor, in which any other mode within 15 cm⁻¹ of zero counts as 15. A site that has no such form, as one that traps nothing, has no value. A hop is a site's lowest of its sort in r²SCAN, even where the defect would sooner ionise. A site has no value where none of that sort was converged, and may have none where its search suggests a lower one, so those that have one needn't be typical. Nor has it one in a method in which the hop is shallow, with a filled level at its start or a counted saddle over the conduction edge or within 0.3 eV of it. Two sites of a cell that give the same values, as where they lead to one form, count once. Each quantity is over the sites that have it in all the methods shown, and a method that lacks over a fifth of its sites isn't shown. Sites are grouped by the metals about the vacant site, the hydroxyl's O or the hydride, and for a level about the O that was taken out.", "film's_making": "The film is modelled by 8 cubic, periodic and stoichiometric cells of 171 atoms, with no surface and no hydrogen of their own. A learned potential cooled each from a melt, at 10 K/ps from 1,900 to 700 K, at no pressure. r²SCAN relaxed the cells to zero pressure, though a cube keeps a shear stress of about 1 GPa, and aged them: it put a vacancy (neutral, and +2) or a proton at each O, or a hydride beside each metal atom, relaxed, undid that and relaxed again, and kept any form that was over 0.04 eV lower with no O–O or metal–metal bond. A wider search can still find lower ones. A sputtered or ALD film isn't made so, and its structure may differ.", "known_errors": {"levels": "At 34 sites r²SCAN's search was repeated with twice the effort and another seed. Of their 60 forms, 49 kept their energy within 0.05 eV. Seven came out lower, by up to 0.4 eV (about 30% of r²SCAN's gap), and four higher, by up to 0.75. Forms in five compositions were relaxed again in cells eight times as large, in r²SCAN at the lower cutoff and with no new search. Some bare vacancies then gave their electrons to the band, and fell by 0.4 to 1.5 eV (30% of r²SCAN's gap or more), so the small cell can hold forms that a film wouldn't. They were all three neutral ones whose filled level lay within 0.3 eV of the conduction edge, three of 13 from there to 0.7, and seven of nine at +1 within 0.6, but none of 13 deeper forms. With electrons kept at the defect, 39 levels moved by 0.05 eV (root mean square; 4% of that gap), and 81 formation energies by 0.06, but 20 others, in which more than five atoms move over 0.5 Å, by 0.18 (15%). At the same structures, 16 r²SCAN levels differed in VASP by 0.04 eV, and 40 formation energies by 0.07 (root mean squares; 3 and 5% of the gap). From each method's conduction edge, 29 levels lay on average 0.57 eV higher in r²SCAN than in the RPA with G₀W₀'s edge, and 0.40 higher in HSE06 (19 and 14% of G₀W₀'s gap). DD-PBE0's and HISS's differed from the RPA's by 2 and 5% of it (root mean squares), though their gaps are 17% wider.", "hops": "At 34 sites r²SCAN's search was repeated with twice the effort and another seed. Of their 50 lowest barriers, 37 stayed within 0.05 eV. The rest moved by a median of 24%, and three several-fold, mostly as the defect began in another form. At the full cutoff and with opposite finite differences, 12 hops' r²SCAN prefactors moved by 0.08 of a decade (root mean square; 20%), but the harmonic approximation itself wasn't tested. Converged again in cells eight times as large, in r²SCAN at the lower cutoff, 61 barriers moved by 0.10 eV (root mean square; 12% of their mean), and most where the defect rearranges the film widely. Nine more had saddles whose filled level lay over r²SCAN's conduction edge or within 0.3 eV of it, and at least four of those ionised. Even with their electrons kept at the defect, the nine fell by 25% on average (17% in HSE06 at those structures), and two by over 75%. At the same structures, 31 r²SCAN barriers differed in VASP by 0.05 eV (root mean square; 6%). Against the RPA at the same structures, 36 barriers of defects with H were on average 12% lower in r²SCAN, and 7 to 8% in HSE06 and DD-PBE0, while HISS's scattered by 12%. For 24 of bare vacancies, the root mean square difference was 5% in HSE06 and DD-PBE0, 10% in r²SCAN and 14% in HISS."}, "lab_check": {"levels": "We found no measured energy of H₂ in such a film, so that is unchecked. In crystalline ZnO, r²SCAN's harmonic H–H stretch was 1.4% under the one that measured lines imply.", "hops": "We found no measured barrier or rate that is known to be this defect's, so these values are unchecked. Models of films' anneals and transistors' drift that were built on like calculations have missed their tests against measurements."}, "density_g/cm³": 5.66, "sites": "8 in 8 cells, each chosen beside its cell's widest void", "mean_gap_eV": {"r²SCAN": 1.59, "HSE06": 2.73, "DD-PBE0": 3.8, "HISS": 3.67, "HSE06, relaxed": 2.78}, "the formation energy at charge 0, where H₂ stays whole, in eV": {"sites": 8, "mean": {"r²SCAN": 0.1, "HSE06": 0.21, "DD-PBE0": 0.19, "HISS": 0.15, "HSE06, relaxed": 0.21}, "standard_deviation": {"r²SCAN": 0.1, "HSE06": 0.1, "DD-PBE0": 0.09, "HISS": 0.09, "HSE06, relaxed": 0.1}, "least": {"r²SCAN": 0.0, "HSE06": 0.11, "DD-PBE0": 0.1, "HISS": 0.05, "HSE06, relaxed": 0.11}, "most": {"r²SCAN": 0.3, "HSE06": 0.39, "DD-PBE0": 0.36, "HISS": 0.29, "HSE06, relaxed": 0.4}}, "the barrier of the lowest hop found at charge 0 (from H₂ to one H on metal and a hydroxyl), in eV": {"sites": 7, "mean": {"r²SCAN": 0.55, "HSE06": 0.56, "DD-PBE0": 0.57, "HISS": 0.62, "HSE06, relaxed": 0.56}, "standard_deviation": {"r²SCAN": 0.22, "HSE06": 0.23, "DD-PBE0": 0.24, "HISS": 0.29, "HSE06, relaxed": 0.24}, "least": {"r²SCAN": 0.27, "HSE06": 0.22, "DD-PBE0": 0.19, "HISS": 0.13, "HSE06, relaxed": 0.22}, "most": {"r²SCAN": 0.94, "HSE06": 0.93, "DD-PBE0": 0.93, "HISS": 0.94, "HSE06, relaxed": 0.94}}, "log10 of the rate per second of the lowest hop found at charge 0 (from H₂ to one H on metal and a hydroxyl), at 100 °C": {"sites": 7, "mean": {"r²SCAN": 5.0, "HSE06": 4.9, "DD-PBE0": 4.8, "HISS": 4.0, "HSE06, relaxed": 4.8}, "standard_deviation": {"r²SCAN": 3.0, "HSE06": 3.0, "DD-PBE0": 3.1, "HISS": 3.4, "HSE06, relaxed": 3.1}}, "log10 of the rate per second of the lowest hop found at charge 0 (from H₂ to one H on metal and a hydroxyl), at 250 °C": {"sites": 7, "mean": {"r²SCAN": 6.9, "HSE06": 6.7, "DD-PBE0": 6.7, "HISS": 6.1, "HSE06, relaxed": 6.7}, "standard_deviation": {"r²SCAN": 2.2, "HSE06": 2.2, "DD-PBE0": 2.2, "HISS": 2.4, "HSE06, relaxed": 2.2}}, "log10 of the rate per second of the lowest hop found at charge 0 (from H₂ to one H on metal and a hydroxyl), at 400 °C": {"sites": 7, "mean": {"r²SCAN": 7.9, "HSE06": 7.8, "DD-PBE0": 7.7, "HISS": 7.3, "HSE06, relaxed": 7.7}, "standard_deviation": {"r²SCAN": 1.7, "HSE06": 1.7, "DD-PBE0": 1.7, "HISS": 1.9, "HSE06, relaxed": 1.7}}, "the barrier of the lowest hop found at charge 0 (H₂ moves to another place), in eV": {"sites": 7, "mean": {"r²SCAN": 0.96, "HSE06": 0.95, "DD-PBE0": 0.95, "HISS": 0.98, "HSE06, relaxed": 0.95}, "standard_deviation": {"r²SCAN": 0.44, "HSE06": 0.45, "DD-PBE0": 0.45, "HISS": 0.49, "HSE06, relaxed": 0.44}, "least": {"r²SCAN": 0.41, "HSE06": 0.4, "DD-PBE0": 0.39, "HISS": 0.37, "HSE06, relaxed": 0.39}, "most": {"r²SCAN": 1.64, "HSE06": 1.64, "DD-PBE0": 1.64, "HISS": 1.71, "HSE06, relaxed": 1.61}}, "log10 of the rate per second of the lowest hop found at charge 0 (H₂ moves to another place), at 100 °C": {"sites": 7, "mean": {"r²SCAN": -1.0, "HSE06": -0.9, "DD-PBE0": -0.9, "HISS": -1.3, "HSE06, relaxed": -0.9}, "standard_deviation": {"r²SCAN": 6.4, "HSE06": 6.5, "DD-PBE0": 6.6, "HISS": 7.1, "HSE06, relaxed": 6.4}}, "log10 of the rate per second of the lowest hop found at charge 0 (H₂ moves to another place), at 250 °C": {"sites": 7, "mean": {"r²SCAN": 2.8, "HSE06": 2.8, "DD-PBE0": 2.9, "HISS": 2.6, "HSE06, relaxed": 2.8}, "standard_deviation": {"r²SCAN": 4.7, "HSE06": 4.7, "DD-PBE0": 4.8, "HISS": 5.2, "HSE06, relaxed": 4.7}}, "log10 of the rate per second of the lowest hop found at charge 0 (H₂ moves to another place), at 400 °C": {"sites": 7, "mean": {"r²SCAN": 4.9, "HSE06": 4.9, "DD-PBE0": 4.9, "HISS": 4.7, "HSE06, relaxed": 4.9}, "standard_deviation": {"r²SCAN": 3.7, "HSE06": 3.8, "DD-PBE0": 3.8, "HISS": 4.1, "HSE06, relaxed": 3.7}}}